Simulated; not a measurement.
{"formula": "Ca2YSbO6", "space_group": "R3", "property": "dielectric response", "method": {"name": "r²SCAN perturbation theory, at 0 K", "program": "dft", "known_error": "In our tests against measurements, in r²SCAN, electronic permittivities of main-group and closed-shell compounds were typically 4% too high (65 crystals), and static ones under 20 were 4% off (85, mostly measured at room temperature)."}, "notes": ["The indices and the reflectance, at normal incidence, hold well below the gap and above the vibrations, and the polarisability is by Clausius and Mossotti's relation. A single permittivity is a mean over directions, and the single index and the reflectance follow from the mean electronic permittivity. The principal indices are listed lowest first, and the birefringence is their spread.", "Tensors have x along a and y in the plane of a and b, and a Born tensor is that of the atom at its site's listed position, with a row for each direction of the field. An element's sites are numbered in the structure's order.", "The listed frequencies are harmonic, at Γ and transverse, with each degenerate set given once. Stability away from Γ wasn't calculated.", "The static permittivity is for a cell that keeps its shape, so it leaves out any part from a piezoelectric strain.", "The values leave out spin–orbit coupling.", "The remaining notes are on the crystal's structure and ground state.", "The gap in r²SCAN is typically 20 to 30% too narrow, by our tests."], "structure": {"cell": {"a": 5.688, "c": 14.411}, "sites": [["Ca", "3a", 0, 0, 0], ["Ca", "3a", 0, 0, 0.4979], ["Y", "3a", 0, 0, 0.2253], ["Sb", "3a", 0, 0, 0.7195], ["O", "9b", 0.0085, 0.4051, 0.4576], ["O", "9b", 0.0816, 0.711, 0.2993]], "relaxed_in": "r²SCAN", "starting_structure": "a calculated one from the Alexandria database"}, "values": {"static_permittivity": 13.7, "electronic_permittivity": 3.64, "ionic_permittivity": 10.0, "refractive_index": 1.91, "principal_refractive_indices": [1.891, 1.917, 1.917], "birefringence": 0.026, "reflectance_below_the_gap": 0.098, "electronic_polarisability_Å3_per_formula_unit": 15.0, "static_permittivity_tensor": [[12.4, 0, 0], [0, 12.4, 0], [0, 0, 16.2]], "electronic_permittivity_tensor": [[3.67, 0, 0], [0, 3.67, 0], [0, 0, 3.58]], "born_charges_e": [{"site": "Ca1", "mean": 2.38, "tensor": [[2.5, -0.03, 0], [0.03, 2.5, 0], [0, 0, 2.14]]}, {"site": "Ca2", "mean": 2.39, "tensor": [[2.42, 0.07, 0], [-0.07, 2.42, 0], [0, 0, 2.34]]}, {"site": "Y", "mean": 3.99, "tensor": [[4.04, -0.37, 0], [0.37, 4.04, 0], [0, 0, 3.9]]}, {"site": "Sb", "mean": 4.77, "tensor": [[4.77, 0.3, 0], [-0.3, 4.77, 0], [0, 0, 4.77]]}, {"site": "O1", "mean": -2.24, "tensor": [[-2.41, -0.32, 0.46], [-0.33, -2.12, 0.47], [0.49, 0.47, -2.18]]}, {"site": "O2", "mean": -2.28, "tensor": [[-2.55, 0.3, -0.51], [0.29, -2.07, 0.4], [-0.53, 0.48, -2.2]]}], "infrared_active_frequencies_cm-1": [161, 181, 187, 211, 232, 238, 248, 297, 313, 328, 350, 368, 436, 438, 548, 589, 604, 725], "permittivity_that_each_adds": [1.2, 0.19, 1.14, 0.73, 1.48, 0.78, 0.37, 0.11, 0.0, 0.7, 0.0, 2.21, 0.07, 0.17, 0.06, 0.32, 0.47, 0.0], "other_optical_frequencies_cm-1": [], "highest_polar_longitudinal_frequency_cm-1": 728}, "ground_state": {"method": "r²SCAN", "program": "dft", "energy_above_hull_meV_per_atom": 22, "magnetic_order": "none"}, "notes_on_the_results": {"notes": ["Of the 10.0 that the ions add to the mean permittivity, 2.21 comes from the vibration at 368 cm⁻¹ (kinetic energy 72% O and 21% Sb), 1.48 from that at 232 cm⁻¹ (40% Y, 33% Ca and 24% O) and 1.20 from that at 161 cm⁻¹ (67% Ca, 12% Sb and 11% O). The polar vibrations' mean frequency, weighted by what each adds and taken over inverse squares, is 238 cm⁻¹.", "The lowest optical vibration's kinetic energy is 67% Ca, 12% Sb and 11% O, and the highest one's 100% O.", "The remaining notes are on the crystal's structure and ground state.", "The crystal lies 22 meV per atom above another structure of this formula, one from our own calculations in space group P2_1/c."]}, "run_times": {"this_property": ["r²SCAN DFPT Γ-point phonons, permittivity and Born charges with their ground state (10 atoms, 4×4×4 k-mesh, further k-points of its own for the field's response): 21 s on 16 vCPUs (Intel Xeon)."]}}